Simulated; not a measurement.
{"material": "amorphous SiO₂/largely crystalline HfO₂ with an oxide layer of 75% Mg and 25% Sr", "family": "dipole layers between amorphous silica and largely crystalline hafnia", "design": {"dopant": "Sr", "codopant": "Mg", "share": 75}, "added_cations_1e14_per_cm2": {"Mg": 5.44, "Sr": 1.81}, "method": "Learned potentials made this structure. NEP89 quenched the two films, and PET-MAD relaxed them, and then, with every mass set to 25 u, melted the middle of the stack at 5000 K, held it at 3200 K for 4.5 ps, cooled it to 1400 K in 9 ps and then to 100 K, and relaxed it. r²SCAN at 500 eV (PAW, Γ point, dipole correction) then relaxed it for up to 12 steps, towards 0.12 eV/Å. Atoms tagged 0 stayed where the potentials put them, and those tagged 2 moved as one body. The undoped stacks' and crystalline oxides' values were calculated beforehand in the DFT code, with the same PAW files. A threshold shift is the vacuum step of a blank, which is the same stack with a layer of HfO₂, less this stack's.", "check_against_measurements": "This method missed its check: for six elements, differences between mean shifts were 0.32 V off, where 0.25 was allowed and predicting no change gives 0.44. That supports a large change's direction, and not its size. The other quantities are unchecked. Measured with Sr alone, in other stacks: the most negative of five caps of unknown dose (Kirsch et al., Applied Physics Letters, 2008), whose shifts were 0.25 to 0.6 V in size (Sivasubramani et al., VLSI Symposium 2007).", "limits": "There is no silicon channel, gate metal or fixed charge, and the layer was put at the interface by hand. The potentials have no explicit long-range electrostatics. PET-MAD's energies favour large dipoles more than r²SCAN's do, so it probably exaggerates differences between layers. The slab's free faces can set its gap. The melt's height is fixed by an assumed volume for each oxide, which the added thickness mostly repeats.", "note": "This is one small glass. Its step scatters from glass to glass by 0.6 to 1.2 V, depending on the layer, so only the mean of many is a prediction. A state's shares are as the DFT code divides it among the atoms, and another division would give other shares.", "zero_of_the_shifts": "The blank only adds HfO₂ to HfO₂, which should shift nothing, yet its vacuum step lies 0.26 ± 0.05 V from that of the stack with no layer, for an unknown cause. So the zero of these shifts is unsure by about that much, and those from the blank were mostly more negative than the measured ones.", "threshold_shift_of_all_cells_V": {"mean": -0.595, "standard_error": 0.08, "cells": 128, "mean_from_the_stack_with_no_layer": -0.33}, "r2SCAN": {"vacuum_step_hafnia_less_silica_eV": -1.905, "slab_gap_eV": 3.818, "highest_filled_state_shares": {"O": 0.95, "Si": 0.03, "Hf": 0.0, "Sr": 0.0, "Mg": 0.01}, "lowest_empty_state_shares": {"O": 0.38, "Si": 0.0, "Hf": 0.62, "Sr": 0.0, "Mg": 0.0}, "threshold_shift_V": 0.114, "largest_force_left_eV_per_angstrom": 0.07, "dopants": {"Mg": {"effective_coordination_number": 4.51, "oxygen_bond_angstrom": 2.051, "share_of_its_oxygens_on_Si": 0.73, "share_of_its_oxygens_on_Hf": 0.42}, "Sr": {"effective_coordination_number": 5.27, "oxygen_bond_angstrom": 2.575, "share_of_its_oxygens_on_Si": 0.9, "share_of_its_oxygens_on_Hf": 0.3}}, "Si_O_Si_bridges": 39, "oxygens_on_one_Si": 19, "O_O_bonds": 0}, "structure_from_the_learned_potentials": {"cell_angstrom": [10.5, 10.5, 28.0], "elements": "O O Si O Si O Si O O O O Si O Si O O Si O O O O O O Si O O O O Si O O O Si Si Si O O Si O O Si O Si O O Si Si O O Si O Si Si O Si Si O O O O O O O O O O O Si O O Si Si Hf O O Hf O Hf Hf O O O O O O Hf O Hf O O O O O Hf Hf O Hf Hf O O Hf Hf O O Hf Hf Hf O O Hf O Hf O O O O O O Hf Hf O O O Hf O Hf O O O O O O O O O O O O Hf O O O Hf Hf Sr Mg O O O O Mg Mg O Mg Mg O Mg O Sr O", "tags": "1110001100010010101011111100111101111010010011000101000010111001101101012222221122122222112122221221112112112121112222121212112111211111211211211111111111111111", "positions_angstrom": [[7.939, 3.535, 10.811], [3.385, 5.59, 10.04], [0.227, 6.045, 13.294], [10.055, 2.446, 8.931], [4.059, 4.326, 5.981], [10.076, 6.903, 7.772], [2.698, 6.712, 11.063], [5.354, 9.473, 12.035], [9.13, 8.247, 5.894], [6.52, 6.773, 7.736], [8.006, 0.011, 5.826], [4.561, 9.255, 10.672], [5.602, 4.932, 5.915], [1.937, 6.441, 5.673], [1.379, 7.099, 9.666], [5.473, 0.71, 6.563], [6.301, 2.341, 15.867], [7.048, 4.171, 7.968], [0.089, 3.407, 11.233], [9.766, 10.467, 7.679], [8.878, 0.375, 10.14], [5.449, 8.18, 9.76], [4.368, 0.198, 9.93], [3.216, 1.32, 9.477], [3.65, 2.925, 9.7], [10.128, 7.43, 13.686], [3.003, 5.303, 5.135], [2.064, 6.485, 7.298], [8.875, 9.377, 10.776], [8.014, 6.637, 18.945], [1.46, 4.204, 9.009], [3.83, 6.44, 12.358], [3.913, 1.186, 6.407], [9.153, 3.693, 11.983], [7.761, 4.597, 9.518], [0.292, 10.035, 15.462], [1.293, 6.276, 11.959], [9.46, 9.825, 6.189], [7.067, 5.885, 10.087], [7.665, 1.368, 8.02], [1.809, 9.397, 5.93], [8.061, 8.226, 9.852], [6.841, 5.403, 6.912], [6.835, 9.361, 7.939], [10.319, 8.708, 10.792], [0.096, 3.734, 9.652], [6.793, 7.977, 8.794], [0.389, 10.054, 5.405], [3.007, 0.001, 5.698], [4.102, 6.657, 13.949], [3.948, 2.685, 5.688], [3.086, 4.323, 9.037], [1.074, 7.456, 8.133], [0.328, 6.162, 5.368], [9.141, 1.09, 8.695], [9.542, 6.713, 6.246], [1.131, 1.928, 14.708], [3.537, 4.511, 7.461], [1.897, 0.877, 10.222], [2.778, 10.464, 14.646], [9.456, 4.943, 9.414], [3.166, 1.264, 7.853], [1.465, 8.93, 7.493], [9.44, 5.309, 12.407], [3.081, 8.425, 10.92], [2.218, 7.992, 5.168], [8.247, 9.415, 12.269], [3.282, 9.088, 15.437], [8.254, 5.712, 6.132], [0.623, 10.306, 12.96], [6.946, 0.243, 7.069], [1.172, 0.346, 14.351], [9.767, 8.834, 22.428], [2.764, 2.336, 20.859], [8.012, 4.74, 22.855], [8.016, 0.926, 21.34], [9.762, 2.339, 20.856], [4.514, 0.926, 21.343], [4.318, 5.094, 16.935], [7.978, 1.169, 19.073], [2.764, 7.584, 20.843], [1.015, 9.978, 22.86], [6.832, 9.069, 17.59], [8.018, 9.983, 22.86], [9.766, 5.057, 21.04], [6.266, 8.835, 22.432], [6.264, 10.311, 21.05], [1.017, 6.172, 21.323], [4.547, 1.269, 19.257], [6.117, 1.29, 17.187], [4.512, 9.982, 22.865], [0.978, 1.2, 19.168], [9.77, 7.585, 20.84], [2.766, 3.59, 22.441], [6.265, 3.593, 22.436], [8.013, 2.297, 22.812], [2.756, 2.504, 18.614], [9.764, 3.591, 22.438], [9.767, 10.311, 21.044], [5.736, 6.623, 17.064], [6.603, 8.024, 15.675], [8.242, 5.282, 17.147], [4.517, 2.295, 22.816], [9.504, 9.301, 17.72], [5.976, 7.673, 18.796], [1.016, 0.925, 21.338], [9.755, 2.592, 18.674], [4.526, 3.692, 18.505], [1.015, 7.536, 22.798], [9.971, 7.607, 18.76], [1.016, 4.734, 22.856], [1.028, 4.874, 16.572], [0.977, 3.674, 18.41], [3.061, 7.8, 14.494], [6.265, 5.058, 21.035], [8.018, 7.542, 22.794], [6.261, 2.337, 20.856], [2.767, 5.055, 21.042], [2.723, 7.627, 18.68], [8.016, 6.175, 21.321], [1.069, 6.454, 19.308], [4.517, 4.739, 22.856], [10.091, 6.238, 17.269], [2.765, 8.833, 22.43], [9.611, 3.88, 16.521], [8.1, 0.11, 17.003], [1.011, 2.292, 22.813], [4.425, 6.336, 19.208], [7.891, 6.525, 15.695], [7.869, 9.55, 15.183], [6.267, 7.588, 20.842], [2.419, 8.911, 16.825], [2.605, 6.156, 17.19], [4.812, 9.346, 15.884], [8.016, 3.768, 18.725], [8.832, 2.758, 13.216], [4.519, 7.541, 22.794], [2.77, 1.031, 17.232], [6.251, 2.594, 18.816], [2.765, 10.309, 21.047], [7.76, 1.74, 15.447], [1.127, 8.922, 18.944], [4.516, 6.174, 21.321], [0.908, 10.324, 17.503], [6.743, 0.697, 13.09], [9.636, 2.52, 15.015], [5.083, 2.092, 14.871], [4.127, 5.377, 14.937], [9.836, 1.302, 17.13], [0.787, 5.166, 14.557], [1.372, 9.831, 11.198], [9.559, 9.182, 13.891], [6.381, 3.822, 16.6], [3.091, 2.02, 15.407], [4.588, 10.457, 17.684], [2.781, 3.621, 16.607], [10.168, 6.7, 10.568], [5.611, 7.302, 14.093], [6.644, 7.267, 11.933], [4.374, 8.869, 18.8]]}, "structure_after_r2SCAN": {"cell_angstrom": [10.5, 10.5, 28.0], "elements": "O O Si O Si O Si O O O O Si O Si O O Si O O O O O O Si O O O O Si O O O Si Si Si O O Si O O Si O Si O O Si Si O O Si O Si Si O Si Si O O O O O O O O O O O Si O O Si Si Hf O O Hf O Hf Hf O O O O O O Hf O Hf O O O O O Hf Hf O Hf Hf O O Hf Hf O O Hf Hf Hf O O Hf O Hf O O O O O O Hf Hf O O O Hf O Hf O O O O O O O O O O O O Hf O O O Hf Hf Sr Mg O O O O Mg Mg O Mg Mg O Mg O Sr O", "tags": "1110001100010010101011111100111101111010010011000101000010111001101101012222221122122222112122221221112112112121112222121212112111211111211211211111111111111111", "positions_angstrom": [[7.878, 3.513, 10.711], [3.325, 5.629, 9.957], [0.044, 6.149, 13.139], [10.055, 2.446, 8.931], [4.059, 4.326, 5.981], [10.076, 6.903, 7.772], [2.551, 6.752, 10.93], [5.267, 9.502, 12.004], [9.13, 8.247, 5.894], [6.52, 6.773, 7.736], [8.006, 0.011, 5.826], [4.516, 9.267, 10.626], [5.602, 4.932, 5.915], [1.937, 6.441, 5.673], [1.323, 7.087, 9.656], [5.473, 0.71, 6.563], [5.854, 2.579, 15.547], [7.048, 4.171, 7.968], [0.02, 3.487, 11.222], [9.766, 10.467, 7.679], [8.829, 0.394, 10.127], [5.456, 8.192, 9.76], [4.388, 0.224, 9.884], [3.236, 1.35, 9.467], [3.673, 2.951, 9.69], [9.968, 7.544, 13.536], [3.003, 5.303, 5.135], [2.064, 6.485, 7.298], [8.85, 9.382, 10.715], [7.6, 6.93, 18.637], [1.444, 4.184, 8.986], [3.636, 6.476, 12.212], [3.913, 1.186, 6.407], [9.049, 3.765, 11.893], [7.732, 4.606, 9.471], [-0.055, 10.308, 15.157], [1.139, 6.308, 11.868], [9.46, 9.825, 6.189], [7.076, 5.901, 10.073], [7.665, 1.368, 8.02], [1.809, 9.397, 5.93], [8.097, 8.187, 9.794], [6.841, 5.403, 6.912], [6.835, 9.361, 7.939], [10.297, 8.732, 10.688], [0.073, 3.752, 9.63], [6.793, 7.977, 8.794], [0.389, 10.054, 5.405], [3.007, 0.001, 5.698], [3.799, 6.814, 13.771], [3.948, 2.685, 5.688], [3.068, 4.328, 9.018], [1.074, 7.456, 8.133], [0.328, 6.162, 5.368], [9.141, 1.09, 8.695], [9.542, 6.713, 6.246], [0.812, 2.164, 14.424], [3.537, 4.511, 7.461], [1.915, 0.943, 10.219], [2.44, 10.657, 14.313], [9.422, 4.942, 9.346], [3.166, 1.264, 7.853], [1.465, 8.93, 7.493], [9.248, 5.399, 12.272], [3.013, 8.478, 10.79], [2.218, 7.992, 5.168], [8.114, 9.404, 12.145], [2.912, 9.294, 15.117], [8.254, 5.712, 6.132], [0.313, 10.5, 12.675], [6.946, 0.243, 7.069], [0.85, 0.596, 14.037], [9.326, 9.114, 22.066], [2.322, 2.616, 20.497], [7.571, 5.02, 22.493], [7.575, 1.206, 20.978], [9.32, 2.618, 20.494], [4.073, 1.206, 20.981], [3.933, 5.371, 16.783], [7.562, 1.448, 18.704], [2.322, 7.864, 20.481], [0.574, 10.258, 22.498], [6.453, 9.338, 17.302], [7.577, 10.262, 22.499], [9.324, 5.337, 20.678], [5.825, 9.115, 22.07], [5.823, 10.591, 20.689], [0.576, 6.452, 20.961], [4.098, 1.514, 18.908], [5.654, 1.521, 16.856], [4.071, 10.262, 22.504], [0.539, 1.479, 18.818], [9.329, 7.864, 20.478], [2.324, 3.87, 22.079], [5.823, 3.873, 22.074], [7.572, 2.576, 22.45], [2.341, 2.75, 18.292], [9.322, 3.871, 22.076], [9.325, 10.591, 20.682], [5.53, 6.78, 16.807], [6.267, 8.288, 15.399], [7.767, 5.613, 16.839], [4.075, 2.574, 22.454], [9.098, 9.607, 17.388], [5.566, 7.955, 18.461], [0.574, 1.205, 20.976], [9.303, 2.912, 18.308], [4.113, 3.964, 18.312], [0.574, 7.816, 22.437], [9.536, 7.917, 18.413], [0.574, 5.014, 22.494], [0.624, 5.194, 16.435], [0.558, 3.956, 18.176], [2.722, 7.975, 14.206], [5.824, 5.338, 20.673], [7.577, 7.822, 22.432], [5.819, 2.617, 20.494], [2.326, 5.335, 20.68], [2.288, 7.939, 18.327], [7.575, 6.455, 20.959], [0.634, 6.726, 18.93], [4.075, 5.019, 22.495], [9.624, 6.564, 16.93], [2.324, 9.113, 22.069], [9.175, 4.148, 16.364], [7.676, 0.402, 16.691], [0.57, 2.571, 22.451], [3.993, 6.601, 18.817], [7.552, 6.775, 15.288], [7.525, 9.798, 14.897], [5.826, 7.868, 20.48], [2.019, 9.17, 16.497], [2.216, 6.468, 16.873], [4.435, 9.518, 15.611], [7.552, 4.065, 18.446], [8.653, 2.84, 13.101], [4.077, 7.821, 22.432], [2.347, 1.29, 16.894], [5.832, 2.87, 18.456], [2.324, 10.589, 20.685], [7.327, 1.998, 15.168], [0.703, 9.212, 18.617], [4.074, 6.454, 20.96], [0.51, 10.612, 17.173], [6.666, 0.85, 12.769], [9.333, 2.711, 14.914], [4.652, 2.377, 14.542], [3.795, 5.569, 14.787], [9.436, 1.596, 16.758], [0.503, 5.25, 14.423], [1.322, 9.879, 11.1], [9.348, 9.285, 13.746], [5.927, 4.027, 16.353], [2.705, 2.381, 15.076], [4.138, 10.72, 17.337], [2.398, 3.895, 16.423], [9.975, 6.746, 10.395], [5.281, 7.471, 13.91], [6.622, 7.258, 11.938], [3.961, 9.134, 18.463]]}, "run_times": ["melt and quench of 2 cells with the learned potential PET-MAD, 64 runs (160 atoms): 2,382 to 5,599 s each on 4 vCPUs (AMD EPYC, Intel Xeon).", "r²SCAN relaxation, 128 runs (160 atoms): 110 to 929 s each on 16 vCPUs (AMD EPYC, Intel Xeon).", "HSE06 single point, 4 runs (160 atoms): 426 to 671 s each on 16 vCPUs (AMD EPYC)."]}